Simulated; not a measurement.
{"formula": "Cu9Se8", "space_group": "R3m", "property": "electric field gradients and quadrupole couplings", "method": {"name": "r²SCAN", "program": "dft", "known_error": "In our tests on 74 crystals, 83 quadrupole couplings of various elements lay typically 10% from the measured ones, and within 25% four times in five, though small ones can be far off."}, "caution": "Some of these results are doubtful; see the notes after them.", "structure": {"cell": {"a": 3.874, "c": 76.592}, "sites": [["Cu", "3a", 0, 0, 0], ["Cu", "3a", 0, 0, 0.0632], ["Cu", "3a", 0, 0, 0.1283], ["Cu", "3a", 0, 0, 0.2505], ["Cu", "3a", 0, 0, 0.5024], ["Cu", "3a", 0, 0, 0.6243], ["Cu", "3a", 0, 0, 0.688], ["Cu", "3a", 0, 0, 0.755], ["Cu", "3a", 0, 0, 0.8764], ["Se", "3a", 0, 0, 0.0323], ["Se", "3a", 0, 0, 0.1592], ["Se", "3a", 0, 0, 0.2814], ["Se", "3a", 0, 0, 0.4087], ["Se", "3a", 0, 0, 0.5332], ["Se", "3a", 0, 0, 0.6557], ["Se", "3a", 0, 0, 0.7853], ["Se", "3a", 0, 0, 0.9071]], "relaxed_in": "r²SCAN", "starting_structure": "a calculated one from the Alexandria database"}, "values": {"sites": null}, "ground_state": {"method": "r²SCAN", "program": "dft", "energy_above_hull_meV_per_atom": 21, "magnetic_order": "none"}, "notes_on_the_results": {"notes": ["The gradients are for atoms at rest. Vzz is the tensor's principal value of largest size, in 10²¹ V/m², and η its asymmetry. C_Q is the size of eQVzz/h, for ⁶³Cu, which has spin 3/2 and Q = −220 mb (Stone, IAEA, INDC(NDS)-0833, 2021). A site's number counts its element's sites in the structure's order. None is given as a value, since a gradient at Cu didn't settle.", "At Cu1, Vzz = +2.57 along c (towards a neighbouring Se) and η = 0.00, so ⁶³Cu has C_Q = 13.7 MHz and its NQR line at 6.85 MHz.", "At Cu2, Vzz = −1.06 along c (towards a neighbouring Se) and η = 0.02, so ⁶³Cu has C_Q = 5.65 MHz and its NQR line at 2.82 MHz. A coarser mesh of k-points changes it by 9%.", "At Cu3, Vzz = +0.34 along c (towards a neighbouring Se) and η = 0.11, so ⁶³Cu has C_Q = 1.80 MHz and its NQR line at 0.901 MHz. A coarser mesh of k-points changes it by 22%.", "At Cu4, Vzz = −0.48 along c (towards a neighbouring Se) and η = 0.12, so ⁶³Cu has C_Q = 2.54 MHz and its NQR line at 1.27 MHz. A coarser mesh of k-points changes it by 17%.", "At Cu5, Vzz = +0.61 along c (towards a neighbouring Se) and η = 0.01, so ⁶³Cu has C_Q = 3.24 MHz and its NQR line at 1.62 MHz. A coarser mesh of k-points changes it by 16%.", "At Cu6, Vzz = +0.60 along c (towards a neighbouring Se) and η = 0.06, so ⁶³Cu has C_Q = 3.19 MHz and its NQR line at 1.60 MHz. A coarser mesh of k-points changes it by 15%.", "At Cu7, Vzz = +2.58 along c (towards a neighbouring Se) and η = 0.01, so ⁶³Cu has C_Q = 13.7 MHz and its NQR line at 6.86 MHz.", "At Cu8, Vzz = −2.09 along c (towards a neighbouring Se) and η = 0.00, so ⁶³Cu has C_Q = 11.1 MHz and its NQR line at 5.55 MHz.", "The gradient at Cu9 didn't settle, since its Vzz of about +0.37 changes by 0.09 on a coarser mesh of k-points.", "By Löwdin's projections, Cu1's d orbitals hold 9.70 electrons, and dxy + dx²−y² − (dxz + dyz)/2 − dz² is +0.02, with z along the axis of Vzz; Cu7's d orbitals hold 9.71 electrons, and dxy + dx²−y² − (dxz + dyz)/2 − dz² is +0.02, with z along the axis of Vzz; Cu8's d orbitals hold 9.73 electrons, and dxy + dx²−y² − (dxz + dyz)/2 − dz² is +0.03, with z along the axis of Vzz. These counts move charge from anions to cations, so they compare only between sites with like neighbours, and to about 0.03 electron. A positive imbalance makes Vzz more positive, but uneven p orbitals, which aren't counted, often outweigh it.", "Vzz at other sites: Se1 +4.34, Se2 +0.61, Se3 −1.98, Se4 −12.3, Se5 +1.67, Se6 +3.02, Se7 −0.31, Se8 +0.83. Vzz at Se2, Se7 and Se8 is unsure, since it changes much with the k-points.", "At another element's site that isn't called unsure, a coarser mesh of k-points may change the gradient by up to a quarter, or by 0.04 × 10²¹ V/m² where it is small.", "The remaining notes are on the crystal's structure and ground state.", "The crystal's relaxation began in space group Cm with 17 atoms in the primitive cell, and ended within 0.03 Å of the higher symmetry of space group R3m."]}, "run_times": {"this_property": ["r²SCAN single point with electric field gradients, 2 runs (17 atoms): 68 s (338 k-points) and 3.7 min (672 k-points) on 16 vCPUs (Intel Xeon).", "r²SCAN single point (17 atoms, 338 k-points): 3.1 min on 16 vCPUs (Intel Xeon).", "Together these used 2.1 vCPU-hours."]}}